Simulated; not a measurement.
{"formula": "RuSe2", "space_group": "Pa-3", "property": "an insulator's optical gap, which is its quasiparticle gap less the exciton's binding", "method": {"name": "G₀W₀ with the Wannier–Mott model, starting from the crystal as relaxed in r²SCAN", "program": "dft", "as_run": ["Optical gap by G₀W₀, with the Wannier–Mott model in place of the Bethe–Salpeter equation, in the DFT code, from r²SCAN's states on its structure from r²SCAN. Spin–orbit coupling, phonons and the ions' screening are left out."], "by_quantity": ["optical gap: G₀W₀ and the Wannier–Mott model, for the lowest exciton, which may be dark or indirect; estimated for the indirect exciton, with the direct one at 0.99 eV, and with the binding by the Wannier–Mott model"], "in_general": "The lowest singlet exciton's binding energy is taken off G₀W₀'s gap from r²SCAN. Spin–orbit coupling, phonons and the ions' screening are left out. The result missed 45 measured optical gaps above 3 eV by 0.4 eV on average, against HSE06's 0.8. It averaged 0.3 eV too low above 5 eV. Those tests extrapolated the basis, where this calculation takes the DFT code's correction for it, and their errors needn't hold where compact d or f levels form a band edge. The DFT code calculates the quasiparticle levels and solves the equation. Our own scripts extrapolate both in k-points, apply the DFT code's correction for the incomplete basis, subtract the binding from the gap, and use the Wannier–Mott formula for an exciton that is too wide.", "caveats": ["No parameter was fitted to measurement, but r²SCAN is G₀W₀'s usual start here because it came nearest to measured gaps in tests, which may have included this crystal."]}, "notes": ["Optical gap by G₀W₀, with the Wannier–Mott model in place of the Bethe–Salpeter equation, in the DFT code, from r²SCAN's states on its structure from r²SCAN. Spin–orbit coupling, phonons and the ions' screening are left out."], "caution": "Some of these results are doubtful; see the notes after them.", "values": {"optical_gap_by_G₀W₀_and_the_Wannier–Mott_model_in_eV": "0.74 (estimated for the indirect exciton, with the direct one at 0.99 eV, and with the binding by the Wannier–Mott model)", "energy_of_the_lowest_direct_exciton_by_G₀W₀_and_the_Wannier–Mott_model_in_eV": 0.99, "excess_of_the_least_direct_gap_over_the_band_gap_by_G₀W₀_before_the_exciton_in_eV": 0.25, "binding_energy_of_the_exciton_that_the_optical_gap_counts_in_eV": "0.01 (by the Wannier–Mott model)", "band_gap_by_G₀W₀_before_the_exciton_in_eV": 0.75, "is_found_to_have_a_dark_or_weak_lowest_exciton_with_no_bright_line_within_0.4_eV_(counted_as_no_if_its_brightness_isn't_calculated)": false}, "structure": {"cell": {"a": 5.971}, "sites": [["Ru", "4a", 0, 0, 0], ["Se", "8c", 0.3803, 0.3803, 0.3803]], "relaxed_in": "r²SCAN", "starting_structure": "a measured one from the Crystallography Open Database"}, "notes_on_the_results": {"notes": ["Band gap by G₀W₀: 0.75 eV, indirect, from a point near k = (0.41, 0, 0) to Γ. The least direct gap is 1.00 eV, at Γ. Here k is in the reciprocal axes of the conventional cell.", "The bands' curvature at r²SCAN's least direct gap suggests an exciton with a radius of 30 Å, too wide for the equation's k-meshes, so the equation wasn't tried. The Wannier–Mott model stands in, with r²SCAN's masses and an electronic permittivity of 16.41 by perturbation theory. It gives a binding energy of 0.01 eV. The exciton's brightness isn't calculated.", "Optical gap: 0.74 eV, with a numerical error of about 0.25 eV. That error's share from the basis isn't measured for this crystal, but is taken as 40% of G₀W₀'s correction for it, and at least 0.25 eV. The optical gap is an estimate of the indirect exciton's energy. Only the direct exciton is calculated, which lies at 0.99 eV, and the indirect one is taken to be bound as strongly. Light makes an indirect exciton only with a phonon, so absorption begins weakly.", "The compact d levels of Ru converge very slowly with the basis in GW, so where they form a band edge, the gap rests on the DFT code's correction for that basis, and may be off by a few tenths of an eV. But its accuracy isn't established for Ru, where the error may be larger."], "on_the_method": {"caveats": ["The bands' curvature at r²SCAN's least direct gap suggests an exciton with a radius of 30 Å, too wide for the equation's k-meshes, so the equation wasn't tried. The Wannier–Mott model stands in, with r²SCAN's masses and an electronic permittivity of 16.41 by perturbation theory. It gives a binding energy of 0.01 eV.", "The optical gap is an estimate of the indirect exciton's energy.", "The compact d levels of Ru converge very slowly with the basis in GW, so where they form a band edge, the gap rests on the DFT code's correction for that basis, and may be off by a few tenths of an eV. But its accuracy isn't established for Ru, where the error may be larger."], "uncertainty_of_the_calculation": {"optical gap": "0.25 eV"}}}, "run_times": {"this_calculation": ["G₀W₀@r²SCAN quasiparticle energies with their ground state (12 atoms, 32 k-points, 579 bands, 100 eV screening cutoff): 31 s on 4 vCPUs (Intel Xeon).", "G₀W₀@r²SCAN quasiparticle energies with their ground state (12 atoms, 4×4×4 k-mesh, 579 bands, 100 eV screening cutoff): 24 s on 16 vCPUs (Intel Xeon).", "G₀W₀@r²SCAN quasiparticle energies without the basis correction, with their ground state (12 atoms, 4×4×4 k-mesh, 579 bands, 100 eV screening cutoff): 31 s on 16 vCPUs (AMD EPYC).", "G₀W₀@r²SCAN quasiparticle energies with the basis correction, with their ground state (12 atoms, 4×4×4 k-mesh, 399 bands, 100 eV screening cutoff): 33 s on 16 vCPUs (AMD EPYC).", "r²SCAN single point with band energies, 2 runs (12 atoms): 8 s (108 k-points, bands at 7 k-points) and 18 s (250 k-points, bands at 53 k-points) on 4 vCPUs (Intel Xeon).", "r²SCAN DFPT permittivity and Born charges with their ground state (12 atoms, 250 k-points, 360-point k-mesh for the field's response in a reduced basis): 5.8 min on 16 vCPUs (Intel Xeon).", "Together these used 2.0 vCPU-hours."]}}